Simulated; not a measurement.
{"material": "amorphous SiO₂/largely crystalline HfO₂ with an oxide layer of 75% Mg and 25% Ta", "family": "dipole layers between amorphous silica and largely crystalline hafnia", "design": {"dopant": "Mg", "codopant": "Ta", "share": 25}, "added_cations_1e14_per_cm2": {"Mg": 5.44, "Ta": 1.81}, "method": "Learned potentials made this structure. NEP89 quenched the two films, and PET-MAD relaxed them, and then, with every mass set to 25 u, melted the middle of the stack at 5000 K, held it at 3200 K for 4.5 ps, cooled it to 1400 K in 9 ps and then to 100 K, and relaxed it. r²SCAN at 500 eV (PAW, Γ point, dipole correction) then relaxed it for up to 12 steps, towards 0.12 eV/Å. Atoms tagged 0 stayed where the potentials put them, and those tagged 2 moved as one body. The undoped stacks' and crystalline oxides' values were calculated beforehand in the DFT code, with the same PAW files. A threshold shift is the vacuum step of a blank, which is the same stack with a layer of HfO₂, less this stack's.", "check_against_measurements": "This method missed its check: for six elements, differences between mean shifts were 0.32 V off, where 0.25 was allowed and predicting no change gives 0.44. That supports a large change's direction, and not its size. The other quantities are unchecked.", "limits": "There is no silicon channel, gate metal or fixed charge, and the layer was put at the interface by hand. The potentials have no explicit long-range electrostatics. PET-MAD's energies favour large dipoles more than r²SCAN's do, so it probably exaggerates differences between layers. The slab's free faces can set its gap. The melt's height is fixed by an assumed volume for each oxide, which the added thickness mostly repeats.", "note": "This is one small glass. Its step scatters from glass to glass by 0.6 to 1.2 V, depending on the layer, so only the mean of many is a prediction. A state's shares are as the DFT code divides it among the atoms, and another division would give other shares.", "zero_of_the_shifts": "The blank only adds HfO₂ to HfO₂, which should shift nothing, yet its vacuum step lies 0.26 ± 0.05 V from that of the stack with no layer, for an unknown cause. So the zero of these shifts is unsure by about that much, and those from the blank were mostly more negative than the measured ones.", "threshold_shift_of_all_cells_V": {"mean": -0.267, "standard_error": 0.081, "cells": 128, "mean_from_the_stack_with_no_layer": -0.003}, "r2SCAN": {"vacuum_step_hafnia_less_silica_eV": -0.34, "slab_gap_eV": 3.915, "highest_filled_state_shares": {"O": 0.95, "Si": 0.0, "Hf": 0.05, "Ta": 0.0, "Mg": 0.0}, "lowest_empty_state_shares": {"O": 0.55, "Si": 0.07, "Hf": 0.06, "Ta": 0.03, "Mg": 0.28}, "threshold_shift_V": -1.5, "largest_force_left_eV_per_angstrom": 0.245, "dopants": {"Mg": {"effective_coordination_number": 3.79, "oxygen_bond_angstrom": 1.986, "share_of_its_oxygens_on_Si": 0.61, "share_of_its_oxygens_on_Hf": 0.39}, "Ta": {"effective_coordination_number": 3.84, "oxygen_bond_angstrom": 1.849, "share_of_its_oxygens_on_Si": 0.38, "share_of_its_oxygens_on_Hf": 0.25}}, "Si_O_Si_bridges": 40, "oxygens_on_one_Si": 16, "O_O_bonds": 0}, "structure_from_the_learned_potentials": {"cell_angstrom": [10.5, 10.5, 29.0], "elements": "O Si O Si O O Si Si O Si O Si O O O O Si O O O O Si Si O O O Si O O O O O Si O O O O Si O O O O Si O O Si Si Si O O O Si O O Si O O O O O O Si Si O O O O O Si Si Si Si O Hf O O Hf O O O Hf Hf O O O Hf O Hf O Hf O O Hf O O O O Hf O O O O O Hf Hf O O Hf Hf O O Hf Hf O Hf O O Hf O O O O O O O O Hf O Hf O Hf O O O O O O Hf O O O Hf Hf Hf Ta Mg Ta O O Mg Mg O O O O Mg O O O O O Mg Mg", "tags": "0011100001111100010101111001100101010111011010111111001101100000000000111122222221121211112122221211111121212222222221211112222111221212111121111111111111111111111", "positions_angstrom": [[10.264, 2.8, 5.654], [2.263, 7.018, 7.198], [0.365, 4.144, 11.786], [6.58, 1.199, 15.956], [3.556, 8.139, 11.057], [3.798, 2.827, 8.443], [10.419, 5.594, 7.694], [8.931, 3.667, 6.163], [3.517, 6.931, 6.195], [4.239, 10.405, 14.102], [5.004, 4.102, 10.85], [4.175, 2.886, 10.068], [7.354, 4.642, 12.233], [5.832, 9.314, 10.899], [2.628, 7.058, 8.779], [5.298, 7.05, 8.019], [6.586, 6.3, 8.611], [10.469, 6.358, 13.97], [7.691, 7.498, 8.676], [9.215, 6.663, 10.925], [1.378, 5.684, 7.015], [8.803, 1.334, 11.111], [4.972, 8.287, 11.828], [9.059, 2.722, 10.182], [2.616, 4.266, 13.121], [4.754, 1.205, 6.502], [3.985, 2.627, 6.839], [7.533, 0.672, 10.314], [8.454, 1.818, 12.559], [5.816, 10.239, 8.472], [1.142, 0.468, 6.284], [2.986, 6.556, 15.159], [9.658, 3.0, 8.724], [3.746, 3.375, 15.828], [2.437, 2.69, 6.29], [4.218, 5.995, 17.513], [10.167, 6.987, 8.47], [6.079, 5.243, 11.444], [2.694, 3.176, 10.731], [4.791, 9.164, 13.205], [7.506, 3.908, 5.376], [0.336, 0.892, 15.11], [6.016, 0.192, 10.028], [3.308, 9.922, 7.594], [10.244, 0.497, 10.885], [5.055, 7.336, 6.432], [0.214, 9.678, 10.046], [9.043, 7.477, 9.54], [6.725, 5.669, 10.04], [7.947, 7.844, 15.907], [9.271, 9.039, 9.791], [4.202, 6.882, 16.109], [1.452, 8.335, 6.69], [1.031, 9.946, 8.691], [2.356, 7.355, 10.352], [4.957, 1.453, 10.361], [5.306, 8.948, 6.208], [1.058, 8.364, 10.726], [5.496, 6.718, 12.011], [5.923, 6.235, 5.566], [10.247, 4.506, 8.876], [1.723, 9.815, 7.269], [6.281, 4.722, 6.138], [6.855, 5.044, 7.627], [4.933, 3.802, 6.21], [8.547, 2.899, 7.545], [9.44, 5.187, 6.472], [0.447, 2.175, 8.139], [0.943, 2.064, 6.569], [4.836, 10.209, 7.167], [1.895, 4.334, 11.568], [6.961, 6.592, 16.289], [5.512, 3.418, 13.622], [0.562, 8.997, 18.413], [0.586, 6.263, 23.56], [0.581, 8.704, 23.622], [9.336, 2.316, 23.199], [2.332, 6.312, 21.602], [4.082, 6.261, 23.559], [2.333, 1.064, 21.618], [2.332, 7.558, 23.191], [3.795, 3.899, 17.889], [2.927, 9.887, 14.869], [9.332, 9.037, 21.808], [7.643, 10.495, 16.13], [5.835, 2.316, 23.199], [4.061, 10.449, 19.969], [5.902, 1.137, 19.398], [0.313, 9.082, 13.333], [2.387, 6.449, 19.406], [5.83, 6.316, 21.601], [4.216, 2.347, 19.249], [0.585, 4.899, 22.083], [2.333, 3.782, 21.802], [7.584, 8.704, 23.624], [0.583, 3.461, 23.618], [6.13, 1.901, 17.343], [9.333, 7.56, 23.192], [7.674, 10.339, 19.896], [0.644, 7.534, 19.822], [2.238, 7.883, 18.0], [5.857, 9.945, 18.182], [5.631, 6.47, 15.394], [9.414, 6.311, 19.544], [4.083, 10.151, 22.1], [7.602, 2.409, 19.389], [9.336, 6.312, 21.605], [0.512, 3.726, 18.403], [7.584, 10.152, 22.102], [5.835, 3.787, 21.804], [7.584, 1.019, 23.576], [2.334, 2.314, 23.2], [0.583, 10.151, 22.1], [9.337, 3.782, 21.8], [7.586, 4.898, 22.081], [0.586, 1.017, 23.576], [4.081, 8.703, 23.62], [9.278, 1.201, 19.489], [4.084, 1.017, 23.575], [7.596, 2.424, 15.454], [3.946, 4.999, 19.897], [9.339, 4.921, 18.09], [0.507, 2.341, 19.828], [5.834, 9.041, 21.812], [7.587, 3.461, 23.614], [5.834, 1.068, 21.618], [5.832, 7.559, 23.191], [2.142, 2.585, 17.89], [7.686, 9.148, 17.684], [9.448, 10.39, 17.888], [4.083, 4.898, 22.083], [2.332, 9.037, 21.809], [7.558, 5.549, 19.999], [9.334, 1.063, 21.619], [9.171, 7.934, 18.398], [7.581, 6.264, 23.554], [0.554, 10.338, 19.972], [2.37, 1.271, 19.458], [0.58, 5.059, 19.995], [2.268, 10.352, 18.035], [4.082, 3.46, 23.616], [7.665, 3.624, 17.508], [3.911, 9.095, 18.291], [5.663, 6.076, 19.34], [3.843, 3.039, 14.032], [1.693, 5.682, 14.233], [1.037, 9.746, 14.858], [5.37, 0.655, 15.02], [7.727, 5.184, 16.157], [7.449, 3.131, 13.554], [9.32, 1.119, 16.216], [2.004, 5.04, 17.932], [2.134, 5.923, 11.107], [5.92, 4.353, 18.199], [3.639, 1.263, 13.355], [9.119, 4.683, 11.258], [4.228, 7.603, 19.623], [6.66, 7.165, 17.853], [9.49, 2.473, 17.605], [4.443, 8.434, 16.5], [0.324, 8.653, 16.22], [9.702, 7.183, 15.49], [10.358, 7.447, 12.375]]}, "structure_after_r2SCAN": {"cell_angstrom": [10.5, 10.5, 29.0], "elements": "O Si O Si O O Si Si O Si O Si O O O O Si O O O O Si Si O O O Si O O O O O Si O O O O Si O O O O Si O O Si Si Si O O O Si O O Si O O O O O O Si Si O O O O O Si Si Si Si O Hf O O Hf O O O Hf Hf O O O Hf O Hf O Hf O O Hf O O O O Hf O O O O O Hf Hf O O Hf Hf O O Hf Hf O Hf O O Hf O O O O O O O O Hf O Hf O Hf O O O O O O Hf O O O Hf Hf Hf Ta Mg Ta O O Mg Mg O O O O Mg O O O O O Mg Mg", "tags": "0011100001111100010101111001100101010111011010111111001101100000000000111122222221121211112122221211111121212222222221211112222111221212111121111111111111111111111", "positions_angstrom": [[10.264, 2.8, 5.654], [2.263, 7.018, 7.198], [0.375, 4.087, 11.866], [5.921, 0.483, 15.688], [3.495, 8.091, 10.93], [3.798, 2.827, 8.443], [10.419, 5.594, 7.694], [8.931, 3.667, 6.163], [3.517, 6.931, 6.195], [3.627, 10.018, 13.818], [4.851, 4.069, 10.802], [4.119, 2.81, 10.042], [7.063, 4.541, 12.353], [5.757, 9.278, 10.927], [2.628, 7.058, 8.779], [5.298, 7.05, 8.019], [6.586, 6.3, 8.611], [9.671, 5.736, 13.527], [7.691, 7.498, 8.676], [9.111, 6.529, 10.862], [1.378, 5.684, 7.015], [8.784, 1.361, 11.151], [4.87, 8.176, 11.737], [9.066, 2.666, 10.16], [2.568, 3.899, 12.974], [4.754, 1.205, 6.502], [3.985, 2.627, 6.839], [7.479, 0.644, 10.44], [8.459, 2.016, 12.561], [5.816, 10.239, 8.472], [1.142, 0.468, 6.284], [1.974, 5.741, 14.936], [9.658, 3.0, 8.724], [3.173, 2.66, 15.567], [2.437, 2.69, 6.29], [3.341, 5.079, 17.209], [10.167, 6.987, 8.47], [5.938, 5.172, 11.406], [2.576, 3.039, 10.571], [4.508, 8.859, 13.154], [7.506, 3.908, 5.376], [-0.264, 0.223, 15.208], [5.982, 0.155, 10.056], [3.308, 9.922, 7.594], [10.203, 0.452, 10.935], [5.055, 7.336, 6.432], [0.194, 9.657, 10.054], [9.033, 7.428, 9.538], [6.63, 5.626, 10.031], [7.065, 6.92, 15.535], [9.26, 8.991, 9.817], [3.278, 5.96, 15.805], [1.452, 8.335, 6.69], [1.031, 9.946, 8.691], [2.282, 7.278, 10.329], [4.9, 1.394, 10.355], [5.306, 8.948, 6.208], [1.003, 8.292, 10.723], [5.376, 6.639, 11.953], [5.923, 6.235, 5.566], [10.247, 4.506, 8.876], [1.723, 9.815, 7.269], [6.281, 4.722, 6.138], [6.855, 5.044, 7.627], [4.933, 3.802, 6.21], [8.547, 2.899, 7.545], [9.44, 5.187, 6.472], [0.447, 2.175, 8.139], [0.943, 2.064, 6.569], [4.836, 10.209, 7.167], [1.904, 4.201, 11.474], [6.079, 5.656, 15.905], [5.225, 2.769, 13.381], [-0.363, 8.014, 18.131], [-0.289, 5.246, 23.226], [-0.294, 7.688, 23.287], [8.46, 1.3, 22.864], [1.456, 5.295, 21.267], [3.206, 5.245, 23.224], [1.458, 0.048, 21.283], [1.456, 6.541, 22.856], [2.944, 2.976, 17.592], [2.448, 9.453, 14.713], [8.457, 8.02, 21.474], [6.77, 9.615, 15.729], [4.959, 1.3, 22.865], [3.142, 9.469, 19.621], [5.06, 0.196, 19.104], [0.004, 8.651, 13.415], [1.523, 5.486, 19.108], [4.954, 5.299, 21.266], [3.367, 1.361, 18.904], [-0.29, 3.883, 21.749], [1.457, 2.766, 21.468], [6.708, 7.688, 23.289], [-0.292, 2.445, 23.283], [5.483, 1.011, 17.136], [8.457, 6.544, 22.857], [6.796, 9.36, 19.561], [-0.259, 6.54, 19.519], [1.362, 6.958, 17.766], [4.98, 9.022, 17.84], [4.703, 5.545, 15.054], [8.554, 5.35, 19.206], [3.208, 9.134, 21.765], [6.743, 1.48, 19.229], [8.46, 5.296, 21.27], [-0.316, 2.756, 18.105], [6.709, 9.136, 21.767], [4.959, 2.77, 21.47], [6.709, 0.003, 23.242], [1.458, 1.298, 22.865], [-0.292, 9.135, 21.766], [8.461, 2.766, 21.466], [6.711, 3.882, 21.746], [-0.289, 0.001, 23.242], [3.206, 7.686, 23.285], [8.403, 0.255, 19.204], [3.209, 0.0, 23.24], [7.041, 1.623, 15.307], [3.09, 4.038, 19.567], [8.562, 4.032, 17.678], [-0.305, 1.357, 19.524], [4.959, 8.024, 21.478], [6.711, 2.445, 23.28], [4.958, 0.052, 21.283], [4.957, 6.542, 22.856], [1.308, 1.642, 17.551], [6.787, 8.238, 17.324], [8.527, 9.453, 17.579], [3.207, 3.882, 21.748], [1.457, 8.021, 21.474], [6.709, 4.505, 19.589], [8.459, 0.047, 21.284], [8.253, 7.0, 18.097], [6.706, 5.248, 23.22], [-0.285, 9.366, 19.631], [1.504, 0.291, 19.095], [-0.31, 4.069, 19.674], [1.367, 9.42, 17.548], [3.207, 2.443, 23.281], [6.864, 2.785, 17.358], [3.04, 8.138, 17.982], [4.796, 5.135, 19.008], [3.544, 2.44, 13.788], [0.841, 4.778, 13.833], [0.591, 9.152, 15.053], [4.64, 0.433, 14.717], [6.824, 4.22, 15.737], [7.108, 2.976, 13.732], [8.517, 0.241, 15.989], [1.146, 4.1, 17.634], [2.091, 5.812, 11.043], [5.041, 3.42, 17.881], [3.045, 0.77, 12.931], [8.986, 4.657, 11.817], [3.384, 6.649, 19.307], [5.793, 6.2, 17.478], [8.608, 1.53, 17.458], [3.532, 7.511, 16.183], [-0.465, 7.851, 15.999], [8.898, 6.591, 15.047], [10.232, 7.193, 12.273]]}, "run_times": ["melt and quench of 2 cells with the learned potential PET-MAD, 64 runs (163 atoms): 2,509 to 5,820 s each on 4 vCPUs (AMD EPYC, Intel Xeon).", "r²SCAN relaxation, 128 runs (163 atoms): 96 to 949 s each on 16 vCPUs (AMD EPYC, Intel Xeon).", "HSE06 single point, 4 runs (163 atoms): 372 to 1,101 s each on 16 vCPUs (AMD EPYC, Intel Xeon)."]}